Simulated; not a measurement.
{"formula": "NaRu(PO4)2", "space_group": "R-3", "property": "electric field gradients and quadrupole couplings", "method": {"name": "r²SCAN", "program": "dft", "known_error": "In our tests on 74 crystals, none a known magnet or with a U, 83 quadrupole couplings lay typically 10% from the measured ones, but small ones can be far off, and in four salts with nearly degenerate d orbitals Fe's Mössbauer splittings were mostly 1.6 to 3 times too large."}, "notes": ["The gradients are for atoms at rest. Vzz is the tensor's principal value of largest size. A coupling is the size of eQVzz/h, for the isotope's tabulated quadrupole moment Q (Stone, IAEA, INDC(NDS)-0833, 2021). A site's number counts its element's sites in the structure's order.", "The gradients are those of the magnetic state, whose order, uneven filling of the orbitals or slight distortion can give a site a gradient or an asymmetry that the structure's symmetry forbids. Where it makes a site's atoms differ, the largest is given. An NQR line leaves out the hyperfine field of that order, which would split it.", "The remaining notes are on the crystal's structure and ground state.", "r²SCAN can choose the wrong magnetic order, or give one to a crystal that really has none."], "caution": "The crystal's structure or ground state is in some doubt; see the notes after the results.", "structure": {"cell": {"a": 4.735, "c": 23.452}, "sites": [["Na", "3a", 0, 0, 0], ["Ru", "3b", 0, 0, 0.5], ["P", "6c", 0, 0, 0.2397], ["O", "6c", 0, 0, 0.3029], ["O", "18f", 0.015, 0.374, 0.8818]], "relaxed_in": "r²SCAN", "starting_structure": "a calculated one, made by putting other elements into a structure from the Materials Project or the Crystallography Open Database and relaxing it with the learned potential PET-OMat"}, "values": {"sites": {"Na": {"Vzz_1e21_V_per_m2": 0.96, "asymmetry": 0.04, "Vzz_axis": "along c", "isotope": "23Na", "quadrupole_coupling_size_MHz": 2.41, "highest_NQR_line_MHz": 1.2}, "Ru": {"Vzz_1e21_V_per_m2": -1.97, "asymmetry": 0.38, "isotope": "101Ru", "quadrupole_coupling_size_MHz": 21.9, "highest_NQR_line_MHz": 6.41}, "P": {"Vzz_1e21_V_per_m2": -5.25, "asymmetry": 0.01}, "O1": {"Vzz_1e21_V_per_m2": 6.49, "asymmetry": 0.02, "isotope": "17O", "quadrupole_coupling_size_MHz": 4.02, "highest_NQR_line_MHz": 1.21}, "O2": {"Vzz_1e21_V_per_m2": 10.8, "asymmetry": 0.37, "isotope": "17O", "quadrupole_coupling_size_MHz": 6.72, "highest_NQR_line_MHz": 1.96}}}, "ground_state": {"method": "r²SCAN", "program": "dft", "energy_above_hull_meV_per_atom": 53, "magnetic_order": "antiferromagnetic"}, "notes_on_the_results": {"notes": ["The remaining notes are on the crystal's structure and ground state.", "A non-collinear magnetic order, of which none was calculated, is likely to be lower.", "Without a U, the gap in r²SCAN of a compound with moments on an open d shell can be several times too narrow.", "The ground state leaves out spin–orbit coupling, which is strong on Ru, and can change or remove the moments, and with them the order and any gap."]}, "run_times": {"this_property": ["r²SCAN single point with electric field gradients (24 atoms, 128 k-points, spin-polarised): 36 s on 16 vCPUs (Intel Xeon)."]}}